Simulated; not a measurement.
{"step": "N2* → 2 N*", "face": "Al₃Ta(110)", "about": "Part of a network of reactions for the thermal atomic layer deposition of Al3Ta on itself. The slab was cut from the crystal at rev-vdW-DF2's lattice (a = 3.846, c = 8.550 Å), and is 8.1 Å thick, with its lowest 57% of atoms held and Al outermost. In rev-vdW-DF2 it had the lowest surface energy of 23 endings of 9 low-index faces that aren't polar, each in its smallest cell, at chemical potentials midway between those of the film's equilibria with its two neighbouring solids. In rev-vdW-DF2's tests of this slab with Cl, CO and an adatom, a finer k-mesh than the energies' moved an energy of adsorption by up to 0.01 eV (0.7%), a wider cell (where the site was the same) by 0.01 eV (0.6%), and more held layers by 0.04 eV (2.3%), where the percentages are of those energies' mean size.", "method": "Plane-wave PAW DFT in our DFT code. rev-vdW-DF2 made the structures and vibrations, from starts that learned potentials proposed, and r²SCAN+rVV10, optB88-vdW and RPBE are single points on those structures. optB88-vdW is close kin to rev-vdW-DF2, so their agreement shows little, and RPBE has no dispersion, so it binds large fragments too weakly. A star marks what is adsorbed. Each fragment is alone in its cell on a clean face, where a film that grows is crowded and rough. Energies are electronic, with no zero-point energy unless they say so. The slab is Al66Ta18, with its lowest 48 atoms held, in a cell of 1.40 nm² by 22.5 Å, with a dipole correction. Its k-mesh is 2×2 shifted for structures and 3×3 for energies, which are extrapolated from a Gaussian smearing of 0.2 eV. Each energy had a search for lower electronic states. rev-vdW-DF2's also tested for a magnet, and the other methods have spin only where it found one. Wavenumbers are with the slab held still, so by the reduced mass the stretch of a bond to one of its atoms is too low, by up to about half where that atom is much the lighter. Reactants and products are each at their lowest found, and apart, from runs that aren't among those timed here. Free molecules and solids were relaxed in rev-vdW-DF2 too, in cells and meshes of their own, and each method has one cutoff for them and the slab. Atoms count as bonded within 1.22 times the sum of their covalent radii plus 0.1 Å, and hollows of different stacking aren't told apart.", "search": "The learned potential PET-MAD began 18 scans and 40 guesses with the bonds half made, and refined the lowest, which it also tried at 24 other places. Another learned potential climbed from 32 copies of the lowest tops. DFT tried 3 of the lowest paths, and a lower one may exist. Moves between sites and conformers are taken to be faster than the step. One calculator jumped between all these structures, which is the likely cause of any warning on its trajectory's energy.", "known_errors": ["Against 15 barriers of small molecules on Ru, Rh, Ir and NiAl, derived from measurements (three are those of functionals that match molecular beams, one of them RPBE), the mean absolute error was 0.41 eV (46% of the mean size) in rev-vdW-DF2, 0.50 (55%) in r²SCAN+rVV10, 0.35 (39%) in optB88-vdW and 0.16 (18%) in RPBE. On average rev-vdW-DF2 put the 7 from the gas 0.56 eV (77%) too low, the 5 splittings on the surface 0.29 eV (31%) too low and the 3 recombinations 0.28 eV (22%) too high. In rev-vdW-DF2, 29 differences between them of over 0.2 eV (0.87 on average) were 58% off, and 86% had the right sign. So rev-vdW-DF2 missed our pass mark (0.2 eV and 25%, with differences under 50% off and 85% right in sign). RPBE met it. Trends between faces are barely tested. No measured case had a halogen, a precursor or a large ligand, or was on Mo or a silicide.", "A random 162 steps were searched again on PET-MAD alone, about three times as hard and from another seed. In rev-vdW-DF2 its top was over 0.1 eV lower (about 14% of a typical barrier) in 24, and that much higher in 11. Only 10 of the lower ones were converged saddles that lead to the products, and those were at most 0.5 eV lower.", "As a test of the program alone, VASP made r²SCAN+rVV10 single points on the same structures for 1099 steps of smaller fragments without spin. Its barriers differed from our DFT code's by a mean 0.004 eV (0.6% of their mean size), and by at most 0.03."], "outcome": "The top is a saddle that was converged on DFT's forces, with a negative curvature along its mode. DFT relaxations from its two sides gave the structures before and after it. Those could stop at 0.05 eV/Å, so either may be a shelf and no true minimum.", "top_above_the_reactants_eV": {"rev-vdW-DF2": 0.18, "r²SCAN+rVV10": 0.19, "optB88-vdW": 0.13, "RPBE": 0.2, "range": "0.07 eV, 40% of their mean size (0.06 eV without RPBE)"}, "top_above_the_free_molecule_eV": {"rev-vdW-DF2": 0.07, "r²SCAN+rVV10": 0.17, "optB88-vdW": -0.01, "RPBE": 0.91, "range": "0.92 eV, 317% of their mean size (0.18 eV without RPBE)", "signs": "too near zero to tell"}, "reaction_energy_eV": {"rev-vdW-DF2": -1.59, "r²SCAN+rVV10": -1.7, "optB88-vdW": -1.74, "RPBE": -1.49, "range": "0.25 eV, 15% of their mean size (0.15 eV without RPBE)", "signs": "agree"}, "rates": {"about": "By transition-state theory, at kT/h over the highest in free energy of the top and the two sides, with no tunnelling, diffusion or count of equivalent paths. Where two fragments meet, a constant is per site, and is to be multiplied by both coverages. The adsorbate's atoms vibrate harmonically on a rigid slab, with imaginary modes and those under 50 cm⁻¹ raised to that, which understates the entropy of what is loosely bound.", "°C": [200, 300, 400], "forward": {"rev-vdW-DF2_zero_point_change_to_the_top_eV": -0.04, "rev-vdW-DF2_prefactor_over_the_top_at_300_°C_per_s": "8.9e+12", "log10_rate_constant_per_s": {"rev-vdW-DF2": [11.3, 11.7, 11.9], "r²SCAN+rVV10": [11.2, 11.6, 11.8], "optB88-vdW": [11.9, 12.1, 12.3], "RPBE": [11.2, 11.5, 11.8], "range": [0.7, 0.6, 0.5], "range_without_RPBE": [0.7, 0.5, 0.5]}}, "backward": {"rev-vdW-DF2_zero_point_change_to_the_top_eV": -0.05, "rev-vdW-DF2_prefactor_over_the_top_at_300_°C_per_s": "1.1e+13", "log10_rate_constant_per_s": {"rev-vdW-DF2": [-5.4, -2.1, 0.2], "r²SCAN+rVV10": [-6.6, -3.1, -0.7], "optB88-vdW": [-6.4, -3.0, -0.6], "RPBE": [-4.5, -1.4, 0.8], "range": [2.1, 1.7, 1.5], "range_without_RPBE": [1.2, 1.0, 0.9]}}, "from_the_gas": {"about": "Of an ideal gas that is trapped at every collision, and then either leaves or takes this step, on 15 sites a nm².", "collisions_per_site_and_s_at_10_Pa": [15000.0, 14000.0, 13000.0], "log10_chance_per_collision": {"rev-vdW-DF2": [-4.4, -4.2, -4.1], "r²SCAN+rVV10": [-5.5, -5.2, -4.9], "optB88-vdW": [-3.6, -3.6, -3.5], "RPBE": [-13.4, -11.7, -10.4], "range": [9.8, 8.1, 6.9], "range_without_RPBE": [1.9, 1.6, 1.4]}}}, "in_rev-vdW-DF2": {"apart": {"N2*": "N to 2 Al and 1 Ta (×2)", "N*": "N to 2 Al and 1 Ta"}, "along_the_path": {"before": {"eV_against_the_top_on_the_structures_mesh": -0.18, "parting_N1–N2_Å": 1.46, "bonded": "N to 2 Al and 1 Ta (×2)"}, "top": {"eV_against_the_top_on_the_structures_mesh": 0.0, "parting_N1–N2_Å": 1.79, "bonded": "N to 2 Al and 1 Ta (×2)"}, "after": {"eV_against_the_top_on_the_structures_mesh": -1.56, "parting_N1–N2_Å": 3.02, "bonded": "N to 2 Al and 1 Ta (×2)"}}, "at_the_top": {"bonds_to_the_slab_Å": {"N1–Al(s)": [1.91, 1.91], "N1–Ta(s)": [2.23], "N2–Al(s)": [1.91, 1.91], "N2–Ta(s)": [2.23]}, "own_bonds_Å": {"N1–N2": 1.79}, "bader_charge_e": -3.17, "bader_charges_e": {"N1": -1.59, "N2": -1.59}, "work_function_eV": {"clean": 4.01, "with_it": 4.17}, "d_band_centre_of_the_bonded_atoms_when_clean_eV": 0.47, "largest_move_of_a_slab_atom_Å": 0.2, "wavenumbers_cm-1": "456i 336 425 427 503 612", "structure_Å": "N1 0.00 0.00 0.74; N2 0.00 -1.79 0.74; Ta(s) 0.00 -0.90 -1.30; Al(s) -1.44 1.10 0.12; Al(s) 1.43 1.10 0.12; Al(s) 1.43 -2.89 0.12; Al(s) -1.43 -2.89 0.12"}}, "notes": ["In RPBE the reactant lies above the free molecule at this structure, so that method's rates here mean little.", "No barrier was sought between the gas and its adsorbed state."], "run_times": ["a search for a fragment's poses with the learned potential PET-MAD (86 atoms): 140 s on 16 vCPUs (Intel Xeon).", "a search for a step's saddles with the learned potential PET-MAD (86 atoms): 946 s on 16 vCPUs (AMD EPYC).", "rev-vdW-DF2 search for a saddle and its ends in our DFT code, with the learned potential PET-MAD choosing the steps, 2 runs (86 atoms): 467 to 1,151 s each on 16 vCPUs (AMD EPYC).", "rev-vdW-DF2 relaxation of a slab in our DFT code (84 atoms): 35 s on 16 vCPUs (AMD EPYC).", "rev-vdW-DF2 single point on a slab in our DFT code, with a search for lower electronic states, 3 runs (84 to 86 atoms): 15 to 501 s each on 16 vCPUs (AMD EPYC, Intel Xeon).", "r²SCAN+rVV10 single point on a slab in our DFT code, with a search for lower electronic states, 2 runs (84 to 86 atoms): 89 to 117 s each on 16 vCPUs (AMD EPYC).", "optB88-vdW single point on a slab in our DFT code, with a search for lower electronic states, 2 runs (84 to 86 atoms): 43 to 100 s each on 16 vCPUs (AMD EPYC, Intel Xeon).", "RPBE single point on a slab in our DFT code, with a search for lower electronic states, 2 runs (84 to 86 atoms): 25 to 73 s each on 16 vCPUs (AMD EPYC).", "searches for saddles and their ends with a learned potential, and not DFT (86 atoms): 6 s on one shared H100.", "rev-vdW-DF2 force constants of an adsorbate by finite differences in our DFT code (86 atoms): 173 s on 16 vCPUs (AMD EPYC)."]}